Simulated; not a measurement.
{"formula": "ZnTe", "space_group": "R-3m", "property": "electric field gradients and quadrupole couplings", "method": {"name": "r²SCAN+rVV10", "program": "dft", "known_error": "In our tests on 74 crystals, 83 quadrupole couplings of various elements lay typically 10% from the measured ones, and within 25% four times in five, though small ones can be far off."}, "notes": ["The gradients are for atoms at rest. Vzz is the tensor's principal value of largest size. A coupling is the size of eQVzz/h, for the isotope's tabulated quadrupole moment Q (Stone, IAEA, INDC(NDS)-0833, 2021).", "Spin–orbit coupling is left out, which can move the gradients at and beside Te. In our tests it moved some heavy elements' by next to nothing, and Bi's in Bi₂Se₃ by over half.", "The remaining notes are on the crystal's structure and ground state.", "The gap in r²SCAN+rVV10 is typically 20 to 30% too narrow, by our tests.", "With spin–orbit coupling a gap in r²SCAN+rVV10 is usually too narrow, so it needn't be nearer the real one than the gap without."], "structure": {"cell": {"a": 4.277, "c": 21.148}, "sites": [["Zn", "6c", 0, 0, 0.1233], ["Te", "6c", 0, 0, 0.2548]], "relaxed_in": "r²SCAN+rVV10", "starting_structure": "a calculated one from the Alexandria database"}, "values": {"sites": {"Zn": {"Vzz_1e21_V_per_m2": 1.28, "asymmetry": 0.0, "Vzz_axis": "along c (towards a neighbouring Te)", "isotope": "67Zn", "quadrupole_coupling_size_MHz": 3.76, "highest_NQR_line_MHz": 1.13}, "Te": {"Vzz_1e21_V_per_m2": 0.26, "asymmetry": 0.0}}}, "ground_state": {"method": "r²SCAN+rVV10", "program": "dft", "energy_above_hull_meV_per_atom": 105, "magnetic_order": "none"}, "notes_on_the_results": {"notes": ["The remaining notes are on the crystal's structure and ground state.", "The crystal lies 105 meV per atom above another structure of this formula, a measured one (COD 1540181) in space group F-43m."]}, "run_times": {"this_property": ["r²SCAN+rVV10 single point with electric field gradients (4 atoms, 392 k-points): 18 s on 4 vCPUs (Intel Xeon)."]}}